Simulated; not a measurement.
{"formula": "Pb2CuPaS5", "space_group": "Cmc2_1", "property": "relaxed structure and formation energy", "method": {"name": "r²SCAN", "program": "dft", "known_error": "On compounds of Pa to Cm in our tests, with or without rVV10, it missed over 50 measured formation enthalpies by 0.07 to 0.08 eV per atom and 147 volumes by 2.2% on average. Its competing phases and elements may have used any of our builds. Put on one zero, their energies agreed within 0.13 meV per atom in nine of ten, but about one magnetic run in fifty ended in another state."}, "notes": ["The values with spin–orbit coupling rest on a further run, with no atom moved. All the others leave it out. With Pa to Cm we haven't tested the coupling's effect on the formation energy against measurement, and it can differ much between functionals and between programs.", "The hull is built from a list of measured and predicted phases of these elements, in the same method. Most of those were relaxed by a learned potential and then loosely by DFT, which in a few left the potential's cell as it was.", "In our tests the cohesive energies of 22 transition metals missed by 0.4 eV per atom on average, and a compound carries its elements' errors in proportion.", "In our tests the cohesive energies of Th to Cm missed by up to 1 eV per atom.", "Without spin–orbit coupling, which lowers free atoms of Tl, Pb, Bi and Po, the cohesive energy is too high.", "A label such as Pb1 counts that element's sites, in the structure's order.", "The formation energy is relative to fcc Pb, fcc Cu, tetragonal Pa and orthorhombic S₈.", "Our list of phases has no other structure of this formula, so none was compared.", "Few compounds of Pa have been made, so a missing competing phase is likelier than usual.", "Protactinium has no stable isotope, so this crystal is radioactive.", "r²SCAN puts Cu's and Ag's filled d levels too high, so such a compound's gap is typically 0.6 to 1.1 eV too narrow, and can close.", "With spin–orbit coupling a gap in r²SCAN is usually too narrow, so it needn't be nearer the real one than the gap without."], "values": {"formation_energy_eV_per_atom": -1.068, "energy_above_hull_meV_per_atom": 0, "cohesive_energy_eV_per_atom": 4.48, "band_gap_eV": 0.89, "gap_is_direct": false, "least_direct_gap_eV": 1.02, "density_g_per_cm3": 6.65, "volume_Å3_per_atom": 24.13, "magnetic_order": "none", "formation_energy_with_spin_orbit_eV_per_atom": -1.02, "band_gap_with_spin_orbit_eV": 0.69, "least_direct_gap_with_spin_orbit_eV": 0.87, "dimensions_of_bonding": 3, "is_polar": true, "nearest_neighbours_Å": {"Cu–S": 2.29, "Pa–S": 2.61, "Pb–S": 2.83}, "neighbours": {"Pb1": "5 S (3 at 2.83 and 2 at 3.10 Å) [1 more S at 3.60 Å]", "Pb2": "7 S at 2.92 to 3.35 Å [1 more S at 3.76 Å]", "Cu": "4 S (1 at 2.29, 1 at 2.31 and 2 at 2.35 Å) and 2 Pa at 3.25 Å [CuS₄ tetrahedron, angles 105 to 117°]", "Pa": "6 S (1 at 2.61, 1 at 2.66 and 4 at 2.67 Å) and 2 Cu at 3.25 Å [PaS₆ octahedron, angles 83 to 97°]", "S1": "2 Cu at 2.35 Å (117° apart), 1 Pa at 2.61 Å and 1 Pb at 2.83 Å", "S2": "2 Pa at 2.67 Å (97° apart) and 2 Pb at 3.35 Å", "S3": "1 Cu at 2.31 Å, 2 Pa at 2.67 Å and 1 Pb at 3.17 Å", "S4": "1 Pa at 2.66 Å and 4 Pb (2 at 2.95 and 2 at 3.10 Å)", "S5": "1 Cu at 2.29 Å and 4 Pb (2 at 2.83 and 2 at 2.92 Å)"}, "shortest_distances_of_other_pairs_Å": {"Pb–Cu": 3.9, "Pb–Pb": 4.0, "Cu–Cu": 4.0, "Pa–Pa": 4.0}, "lowest_mixture_of_other_formulas": [{"formula": "CuPaS3", "space_group": "Cmcm", "share_of_atoms": 0.556, "formation_energy_eV_per_atom": -1.36, "structure_is_by_analogy": true}, {"formula": "PbS", "space_group": "Fm-3m", "share_of_atoms": 0.444, "formation_energy_eV_per_atom": -0.666, "structure_is_from": "the Materials Project"}], "energy_above_that_mixture_meV_per_atom": -17}, "structure": {"cell": {"a": 3.996, "b": 17.135, "c": 12.686}, "sites": [["Pb", "4a", 0, 0.079, 0], ["Pb", "4a", 0, 0.1207, 0.3315], ["Cu", "4a", 0, 0.4323, 0.2365], ["Pa", "4a", 0, 0.2003, 0.6431], ["S", "4a", 0, 0.0481, 0.6429], ["S", "4a", 0, 0.2892, 0.0046], ["S", "4a", 0, 0.3022, 0.283], ["S", "4a", 0, 0.3548, 0.664], ["S", "4a", 0, 0.4962, 0.8887]], "relaxed_in": "r²SCAN", "before_relaxation": {"source": "a calculated one from the Alexandria database", "space_group": "Cmc2_1", "cell": {"a": 4.014, "b": 17.254, "c": 12.766}, "sites": [["Pb", "4a", 0, 0.0794, 0], ["Pb", "4a", 0, 0.1192, 0.3314], ["Cu", "4a", 0, 0.4298, 0.2307], ["Pa", "4a", 0, 0.2028, 0.6393], ["S", "4a", 0, 0.0516, 0.6366], ["S", "4a", 0, 0.2865, 0.0018], ["S", "4a", 0, 0.2996, 0.2774], ["S", "4a", 0, 0.3566, 0.6614], ["S", "4a", 0, 0.4983, 0.8826]]}}, "notes_on_the_results": {"notes": ["DFT reaches this structure both by itself and after a learned potential has taken the relaxation's first steps. No distortion of lower symmetry was looked for, except any that an order of spins or orbitals brings, so the crystal may be unstable against one.", "Through its 5 S, Pb1 shares edges with 4 Pb, and corners with 4 Pb (Pb–S–Pb 150 to 162°), 4 Cu and 3 Pa. Through its 7 S, Pb2 shares faces with 2 Pb, edges with 2 Pb and 3 Pa, and corners with 4 Pb, 3 Cu and 2 Pa. Through its 4 S, Cu shares edges with 2 Pa, and corners with 7 Pb and 2 Cu (Cu–S–Cu 117°). Through its 6 S, Pa shares edges with 3 Pb, 2 Cu and 2 Pa, and corners with 5 Pb.", "The relaxed crystal is itself among the listed phases, one from Alexandria.", "No moments survive from a start with parallel spins.", "The band gap is indirect, from the zone-boundary point k = (0, 1, 0) to a point near k = (0.44, 1, 0). The least direct gap lies at the zone-boundary point k = (0, 1, 0). Here k is in the reciprocal axes of the conventional cell.", "Spin–orbit coupling changes the gap by at most a third, and on average narrows the direct gaps by under a third of the least one, so the bands are taken not to be inverted by it."]}, "run_times": {"relaxation_and_ground_state": ["The learned potential PET-MAD, first guess at the structure, which DFT may not use (18 atoms): 18 s on 4 vCPUs (AMD EPYC).", "r²SCAN single point, 4 runs (18 atoms): from 15 s (40 k-points) to 27 s (120 k-points) on 4 vCPUs (AMD EPYC), summing to 85 s.", "r²SCAN single point, 2 runs (18 atoms, 160 k-points): 21 to 23 s each on 16 vCPUs (Intel Xeon).", "r²SCAN relaxation (18 atoms, 81 k-points, 10 steps): 73 s on 16 vCPUs (Intel Xeon).", "r²SCAN relaxation (18 atoms, 24 k-points, 6 steps): 29 s on 4 vCPUs (AMD EPYC).", "r²SCAN single point with band energies, 2 runs (18 atoms, 81 k-points): 11 s (bands at 16 k-points) and 27 s (bands at 85 k-points) on 16 vCPUs.", "r²SCAN+SOC single point with band energies, 2 runs (18 atoms, 40 k-points): 33 s (bands at 11 k-points) and 41 s (with a search for the band edges over many further k-points) on 16 vCPUs (Intel Xeon).", "Together these used 70 vCPU-minutes."]}}